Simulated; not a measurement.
{"formula": "KPuI4", "space_group": "Cmc2_1", "property": "altermagnetism and spin splitting", "method": {"name": "r²SCAN+U (U = 1 eV on Pu)", "program": "dft", "known_error": "Its classing of a given order agreed with a second analysis for all 137 antiferromagnets in our tests, so it is as sure as the calculated order and structure."}, "notes": ["The values leave out spin–orbit coupling.", "The remaining notes are on the crystal's structure and ground state.", "The moments on plutonium are the spins alone, without the orbital moment, which opposes the spin and is usually as large or larger. The real moments on plutonium, and their order, may be quite different, or they may vanish. With five 5f electrons plutonium's real moment is about 1 μB at most, and with six it is zero, so a larger spin here doesn't mean a larger real moment.", "r²SCAN+U can choose the wrong magnetic order, or give one to a crystal that really has none."], "values": {"is_altermagnet": false, "largest_spin_moment_within_a_sphere_μB": 4.9, "best_other_order_less_best_altermagnet_meV_per_magnetic_atom": -4.8}, "structure": {"cell": {"a": 6.231, "b": 22.844, "c": 8.391}, "sites": [["K", "4a", 0, 0.1825, 0], ["Pu", "4a", 0, 0.4062, 0.0867], ["I", "4a", 0, 0.0924, 0.6114], ["I", "4a", 0, 0.2945, 0.2903], ["I", "4a", 0, 0.3364, 0.781], ["I", "4a", 0, 0.4717, 0.4242]], "relaxed_in": "r²SCAN+U (U = 1 eV on Pu)", "starting_structure": "a calculated one from the Alexandria database"}, "ground_state": {"method": "r²SCAN+U", "program": "dft", "energy_above_hull_meV_per_atom": 60, "magnetic_order": "antiferromagnetic"}, "notes_on_the_results": {"notes": ["In the calculated order, spins are parallel out to 6.00 Å, and opposed in all of the Pu–Pu pairs at 6.23 Å and in none at 8.39 Å. The real crystal's pattern can be another.", "It isn't an altermagnet, since a translation takes one spin's atoms to the other's, which makes the two spins' bands the same at every k-point. Of the orders that were searched, the best altermagnet lies 4.8 meV per Pu higher. That compares the best order of each sort on the structure and k-points of the search's rougher runs, and so leaves out what each gains by relaxing."]}}